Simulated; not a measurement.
{"formula": "La6Mg4Pd13", "space_group": "Im-3m", "property": "electric field gradients and quadrupole couplings", "method": {"name": "r²SCAN", "program": "our DFT code", "known_error": "In our tests on 74 crystals, 83 quadrupole couplings of various elements lay typically 10% from the measured ones, and within 25% four times in five, though small ones can be far off."}, "notes": ["The gradients are for atoms at rest. Vzz is the tensor's principal value of largest size. A coupling is the size of eQVzz/h, for the isotope's tabulated quadrupole moment Q (Stone, IAEA, INDC(NDS)-0833, 2021). A site's number counts its element's sites in the structure's order."], "caution": "Some of these results are doubtful; see the notes after them.", "values": {"sites": {"La": {"Vzz_1e21_V_per_m2": 6.68, "asymmetry": 0.0, "Vzz_axis": "along ⟨100⟩ (towards a neighbouring Pd)", "isotope": "139La", "quadrupole_coupling_size_MHz": 33.3, "highest_NQR_line_MHz": 7.13}, "Mg": {"Vzz_1e21_V_per_m2": 2.31, "asymmetry": 0.0, "isotope": "25Mg", "quadrupole_coupling_size_MHz": 11.1, "highest_NQR_line_MHz": 3.33}, "Pd1": {"Vzz_1e21_V_per_m2": 0.0}, "Pd2": {"Vzz_1e21_V_per_m2": -12.5, "asymmetry": 0.95, "isotope": "105Pd", "quadrupole_coupling_size_MHz": 199, "highest_NQR_line_MHz": 53.1}}}, "structure": {"cell": {"a": 9.845}, "sites": [["La", "12e", 0.3056, 0, 0], ["Mg", "8c", 0.25, 0.25, 0.25], ["Pd", "2a", 0, 0, 0], ["Pd", "24h", 0, 0.3345, 0.3345]], "relaxed_in": "r²SCAN", "starting_structure": "a guess, made by putting other elements into another crystal's structure, and relaxing or resizing it with learned potentials"}, "ground_state": {"method": "r²SCAN", "program": "our DFT code", "energy_above_hull_meV_per_atom": 3, "magnetic_order": "none"}, "notes_on_the_results": {"notes": ["Among the atoms of La, Vzz lies along 3 different directions.", "The gradient at Pd2 is what is left of large parts that cancel. In our repeats of gradients over 0.3 × 10²¹ V/m² that passed our other checks, our DFT code's and VASP's sizes differed by over a quarter at 3 of 36 sites of Pd and 12 of 55 of Pt.", "At Mg and Pd2, a coarser mesh of k-points may change the gradient by up to a quarter, or by 0.04 × 10²¹ V/m² where it is small.", "Where the asymmetry is near 1, Vzz's sign and axis say little."]}, "run_times": {"this_property": ["Our DFT code, r²SCAN single point with electric field gradients (23 atoms, 8×8×8 k-mesh): 40 s on 16 vCPUs (Intel Xeon).", "Our DFT code, r²SCAN single point with electric field gradients (23 atoms, 6×6×6 k-mesh): 59 s on 4 vCPUs (Intel Xeon).", "Together these used 15 vCPU-minutes."]}}